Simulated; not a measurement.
{"formula": "Mo2NiRh", "space_group": "Pmmn", "property": "plasma frequency and Fermi velocity", "method": {"name": "r²SCAN", "program": "The DFT code and BoltzTraP2 26.3.1", "known_error": "In our tests on 28 metals, its plasma frequencies missed the measured ones by 13% in the median and were mostly too high, most of all in the magnets Fe and FeSn, at 1.7 and 2.6 times the measured."}, "notes": ["BoltzTraP2 interpolated the bands from 5616 irreducible k-points. The sums over the Fermi surface are at 300 K, without spin–orbit coupling. The plasma frequency is Drude's, unscreened. All electrons are taken to have one mean free path λ, which isn't calculated. Correlations that make electrons heavier are left out."], "structure": {"origin_choice": 2, "cell": {"a": 4.347, "b": 5.302, "c": 4.756}, "sites": [["Mo", "4e", 0.25, 0.0043, 0.1714], ["Ni", "2a", 0.25, 0.25, 0.6682], ["Rh", "2b", 0.25, 0.75, 0.657]], "relaxed_in": "r²SCAN", "starting_structure": "a calculated one from the Alexandria database"}, "values": {"plasma_frequency_eV": 5.19, "rms_fermi_velocity_1e5_m_per_s": 4.71, "resistivity_times_mean_free_path_1e-16_ohm_m2": 9.26, "lowest_plasma_frequency_eV": 4.45, "highest_plasma_frequency_eV": 6.04, "resistivity_times_mean_free_path_along_best_axis_1e-16_ohm_m2": 7.3, "resistivity_times_mean_free_path_along_worst_axis_1e-16_ohm_m2": 12.0}, "ground_state": {"method": "r²SCAN", "program": "dft", "energy_above_hull_meV_per_atom": 24, "magnetic_order": "none"}, "notes_on_the_results": {"notes": ["The plasma frequency is 6.04 eV along b, 4.97 along a and 4.45 along c, with a root mean square of 5.19. On their own k-mesh, these sums have 0.64 states per eV and atom at the Fermi level.", "The resistivity times λ is 7.30 × 10⁻¹⁶ Ω m² along b, 9.65 along a and 12.0 along c, with a harmonic mean of 9.26."]}, "run_times": {"this_property": ["r²SCAN single point with band energies (8 atoms, 420 k-points, bands at 128 k-points): 37 s on 4 vCPUs (Intel Xeon).", "r²SCAN single point with band energies, 13 runs (8 atoms, 420 k-points): from 8 s (bands at 320 k-points) to 32 s (bands at 1,124 k-points) on 16 vCPUs, summing to 3.4 min.", "BoltzTraP2, band interpolation and Boltzmann transport, 4 runs (8 atoms, 8 bands): from 8 s (128 irreducible k-points) to 26 s (2,079 irreducible k-points) on 4 vCPUs (Intel Xeon), summing to 60 s.", "BoltzTraP2, band interpolation and Boltzmann transport (8 atoms, 8 bands, 5,616 irreducible k-points): 1.8 min on 32 vCPUs (Intel Xeon).", "Together these used 1.9 vCPU-hours."]}}